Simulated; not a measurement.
{"formula": "Zn", "space_group": "P6_3/mmc", "property": "the elastic constants, and the bulk, shear and Young's moduli, in HSE06", "method": {"name": "small strains in HSE06, starting from the crystal as relaxed in HSE06", "program": "dft", "run_in": "HSE06", "as_run": ["The DFT code strained the relaxed crystal in HSE06. Its stresses are corrected for a coarse k-mesh by runs of r²SCAN. r²SCAN has next to no gap there, so that correction is rough."], "by_quantity": ["bulk modulus: HSE06, Hill's mean"], "in_general": "The crystal is relaxed in HSE06, with D3 dispersion if its ground state is in HSE06+D3 or has layers, chains or molecules, and strained slightly along each independent direction, in its magnetic order. Each cell's atoms are relaxed on a coarse k-mesh, and r²SCAN's change of stress on a fine one corrects for that, except in magnetic, correlated or nearly gapless insulators. The moduli are Hill's means at 0 K. The DFT code relaxes the crystal and each strained cell's atoms, and gives the stresses. Our own scripts combine them and fit the constants."}, "caution": "Some of these results are doubtful; see the notes after them.", "values": {"bulk_modulus_in_HSE06_in_GPa": 67, "shear_modulus_in_HSE06_in_GPa": 47, "Young's_modulus_in_HSE06_in_GPa": 113}, "structure": {"cell": {"a": 2.642, "c": 5.065}, "sites": [["Zn", "2c", "1/3", "2/3", 0.25]], "relaxed_in": "HSE06", "starting_structure": "a measured one from the Crystallography Open Database"}, "notes_on_the_results": {"notes": ["The DFT code strained the relaxed crystal in HSE06. Its stresses are corrected for a coarse k-mesh by runs of r²SCAN. r²SCAN has next to no gap there, so that correction is rough.", "Elastic constants in GPa (atoms relaxed under strains of about 2%, x along a and y in the plane of a and b): C₁₁ = 190, C₁₂ = 37.0, C₁₃ = 42.8, C₃₃ = 61.4, C₄₄ = 39.2.", "A polycrystal, by Hill's mean: bulk modulus 66.9 GPa, shear modulus 46.6 GPa, Young's modulus 113 GPa, Poisson's ratio 0.22.", "With 2,601 k-points on the coarse mesh in place of 1,800, the bulk and shear moduli are 62.4 and 39.6 GPa, and single strains' stiffnesses move by up to 41%.", "Held at the hybrid's lattice and not its own, and with its atoms relaxed, r²SCAN gives a bulk modulus of 51.4 GPa and a shear modulus of 33.1 GPa."], "on_the_method": {"caveats": ["With 2,601 k-points on the coarse mesh in place of 1,800, the bulk and shear moduli are 62.4 and 39.6 GPa, and single strains' stiffnesses move by up to 41%."]}}, "run_times": {"this_calculation": ["r²SCAN relaxation in a fixed cell for the elastic constants, 5 runs (2 atoms, 15,376 k-points): from 3 s (1 step) to 35 s (2 steps) on 16 vCPUs, summing to 71 s.", "HSE06 relaxation in a fixed cell for the elastic constants, 4 runs (2 atoms, 1,800 k-points, 1 step): 28 s to 2.2 min each on 16 vCPUs, summing to 4.8 min.", "r²SCAN single point for the elastic constants, 10 runs (2 atoms): from 2 s (1,800 k-points) to 14 s (15,376 k-points) on 4 vCPUs, summing to 60 s.", "r²SCAN single point for the elastic constants, 2 runs (2 atoms, 15,376 k-points): 7 to 9 s each on 16 vCPUs (AMD EPYC).", "HSE06 single point for the elastic constants, 4 runs (2 atoms, 2,601 k-points): 93 s to 6.2 min each on 16 vCPUs, summing to 12 min.", "Together these used 5.0 vCPU-hours."]}}